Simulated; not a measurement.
{"compound": "Hf(acac)3(OiPr)", "formula": "C18H28HfO7", "g_per_mol": 534.9, "ligands_with_charges_guessed_from_their_bond_lengths": {"acac": "CC(=O)C=C(C)[O-], bound by 2 O in the start", "OiPr": "CC(C)[O-], bound by 1 O in the start"}, "crystal": "This packing is hypothetical. The start is the measured structure of Zr(acac)3(OiPr) (at 295 K, Spijksma et al., 2004, doi:10.1039/b406012a; COD 7111334), with its Zr replaced by Hf. A real crystal of the compound, if there is one, may pack or join in another way, which would probably make it less volatile. As it's used here, it's in Pna2_1 and is made of molecules, with 4 C18H28HfO7 in a primitive cell.", "method": "Plane-wave PAW DFT in VASP 6.6.1, at 520 eV, without spin–orbit coupling. rev-vdW-DF2 relaxed the crystal, with its cell and in its starting symmetry unless a mode at Γ proved clearly unstable, and the free molecule. r²SCAN-D4, r²SCAN+rVV10 and, in all but the dearest crystals, PBE0-D4 are single points on those structures. The compound is taken to stay this crystal and to evaporate whole: melting, other crystal forms, the loss of a ligand and decomposition weren't calculated, so a value doesn't show that it can be sublimed. Each molecule is in a cube that keeps it over 9 Å from its images, with a dipole correction. The crystal's k-mesh is 2×2×1 for its energies, in a primitive cell of 8.1×8.3×29.4 Å, and repeats over at least 10.5 Å for its relaxation. PBE0's exact exchange is cut off at 7 Å in both phases. No larger or smaller molecule was tried in the vapour. Its vibrations weren't calculated, so it has no vapour pressure, and the crystal's stability is untested.", "known_errors": ["In a check against measurements, rev-vdW-DF2 met our marks for enthalpies and temperatures, but missed our mark for changes between like compounds. They're mostly halides, carbonyls, cyclopentadienyls and β-diketonates, with no amide or alkoxide. Some vibrations, single points and gases' shapes were redone after its first scores.", "On 69 measured crystals the enthalpy's mean error was 13% in rev-vdW-DF2, 13% in r²SCAN-D4, 19% in r²SCAN+rVV10 and 11% in PBE0-D4, with biases of +8%, +3%, +17% and +3%. Part of that is the measurements', as two of one compound differ by 13% on average, in the 39 that have several. In rev-vdW-DF2 the change between 92 like pairs was off by 14 kJ/mol (81% of its mean size), with the right sign in 40 of the 53 changes of 10 kJ/mol or more.", "On 29, the kelvins at which a measured pressure is reached were off by 8%, 12%, 8% and 12%, in that order of methods, and the pressures by a mean 1.0, 1.6, 1.0 and 1.7 powers of ten. For the 16 metal-organics, hypothetical packings included, log10 of the calculated pressure over the measured one averaged +1.2, +1.9, +0.1 and +2.4, and 9 M(acac)3's entropies of sublimation were 12 to 20% too high, which r²SCAN+rVV10's high enthalpies offset.", "Hypothetical packings were off by 24% in 25 enthalpies and 15% in 6 temperatures, in rev-vdW-DF2. The worst temperature, ZrBr4's, was off by -44%.", "A second DFT program, our DFT code, repeated 44 early crystals' static energies on the same structures. It differed by a mean 1.5% in r²SCAN+rVV10, but was always lower in rev-vdW-DF2: by 4 to 7% for compounds with carbon, and by up to 18% for halides.", "In small crystals, 680 eV (six tested) or finer grids (five) moved the static energies by 0.6% at most. Another 3 Å on the least vacuum and the mesh's least repeat (eleven) moved them by up to 0.3%, or 2% in SbI3. A larger cell for the vibrations moved six crystals' entropies by up to 1.6%, and their lowest optical modes by up to 7%, but in 39 whose first cell had forces of over 0.04 eV/Å it moved the entropy by up to 6%, and in 17 of those a low mode by 10 to 58%. ", "For a random 30 early molecules of over 35 atoms, a longer search of the gas's shapes, from another seed, gained at most 0.6 kJ/mol (0.3% of the static energy). "], "spin": {"net_unpaired_electrons": "0", "about": "No other spin of the crystal's own molecule was calculated."}, "sublimation": [{"change": "Hf(acac)3(OiPr), crystal → Hf(acac)3(OiPr), gas", "static_energy_kJ_per_mol": {"rev-vdW-DF2": 149.9, "r²SCAN-D4": 136.9, "r²SCAN+rVV10": 160.4, "PBE0-D4": 128.4, "range": "32.0 kJ/mol, 22% of their mean size"}, "enthalpy_at_298_K_kJ_per_mol_guessed_as_2RT_less": {"rev-vdW-DF2": 145.0, "r²SCAN-D4": 131.9, "r²SCAN+rVV10": 155.4, "PBE0-D4": 123.4, "range": "32.0 kJ/mol, 23% of their mean size"}}], "parts_of_the_first_static_energy_kJ_per_mol": {"parting_the_rigid_molecules_in_rev-vdW-DF2": 165.0, "their_relaxing_in_the_gas_in_rev-vdW-DF2": -15.1, "the_D4_term_of_r²SCAN-D4": 87.9, "the_D4_term_of_PBE0-D4": 148.5}, "in_rev-vdW-DF2": {"mean_bonds_Å": {"relaxed_crystal": {"Hf–O": 2.139}, "gas": {"Hf–O": 2.133}}, "crystal": {"density_g_per_cm3": 1.779, "short_contacts_between_molecules_Å": {"C···H": 2.71, "O···H": 2.48, "H···H": 2.29, "Hf···C": 4.19}, "space_group": "Pna2_1", "hall_symbol": "P 2c -2n", "cell_Å_and_degrees": [8.347, 29.388, 8.142, 90.0, 90.0, 90.0], "fractional_sites": "Hf 0.3144 0.3745 0.8843; O 0.1962 0.4385 0.9420; O 0.4977 0.4146 0.9986; O 0.0736 0.3720 0.7759; O 0.1733 0.3518 0.0883; O 0.2913 0.3108 0.7479; O 0.4809 0.3284 0.0018; O 0.3921 0.3957 0.6700; C 0.3928 0.4880 0.0536; C 0.9040 0.3655 0.0108; C 0.4807 0.2587 0.8551; C 0.2374 0.4775 0.0001; C 0.5159 0.4556 0.0521; C 0.9343 0.3716 0.8415; C 0.0223 0.3551 0.1250; C 0.3686 0.2731 0.7377; C 0.5260 0.2866 0.9867; C 0.1061 0.5123 0.0121; C 0.6791 0.4672 0.1173; C 0.7926 0.3764 0.7293; C 0.9788 0.3457 0.3007; C 0.3317 0.2437 0.5911; C 0.6354 0.2687 0.1184; C 0.5133 0.3688 0.4178; C 0.2881 0.4260 0.4155; C 0.3605 0.3849 0.5023; H 0.4182 0.5218 0.1023; H 0.7790 0.3665 0.0504; H 0.5338 0.2249 0.8439; H 0.1524 0.5468 0.0312; H 0.0317 0.5112 0.9005; H 0.0270 0.5038 0.1163; H 0.7105 0.4429 0.2153; H 0.6848 0.5022 0.1645; H 0.7692 0.4627 0.0194; H 0.8317 0.3778 0.6010; H 0.7228 0.4071 0.7601; H 0.7088 0.3478 0.7462; H 0.8486 0.3426 0.3179; H 0.0239 0.3734 0.3795; H 0.0387 0.3144 0.3427; H 0.4069 0.2131 0.5876; H 0.3496 0.2638 0.4779; H 0.2044 0.2336 0.5943; H 0.5795 0.2744 0.2394; H 0.7483 0.2881 0.1165; H 0.6629 0.2324 0.1021; H 0.5623 0.3386 0.4808; H 0.6049 0.3958 0.4215; H 0.4898 0.3600 0.2884; H 0.2531 0.4169 0.2892; H 0.3752 0.4541 0.4091; H 0.1817 0.4378 0.4830; H 0.2726 0.3567 0.4997"}, "gas": {"Hf(acac)3(OiPr)": {"search": "The learned potential OrbMol-v2 relaxed 24 shaken starts, with any groups turned, and no other isomer tried. DFT relaxed the shape that it has in the crystal's start, and the potential's lowest. They ended within 0.3 kJ/mol.", "ligand_atoms_at_bonding_distance": "Hf has 7 O", "dipole_D": 2.64, "structure_Å": "Hf 0.177 0.117 -0.098; O -1.231 1.251 -1.278; O 1.409 1.526 -1.170; O -1.591 -1.152 -0.312; O -1.077 0.886 1.468; O 0.428 -1.536 1.325; O 1.625 0.864 1.286; O 0.908 -1.151 -1.375; C 0.059 2.364 -2.924; C -3.015 -0.481 1.473; C 1.507 -0.548 3.188; C -1.151 1.942 -2.360; C 1.290 2.156 -2.278; C -2.673 -1.268 0.354; C -2.221 0.565 1.958; C 0.828 -1.596 2.538; C 1.902 0.614 2.517; C -2.465 2.302 -2.998; C 2.564 2.703 -2.862; C -3.625 -2.332 -0.131; C -2.687 1.400 3.120; C 0.557 -2.891 3.258; C 2.723 1.663 3.218; C 2.142 -3.209 -1.414; C 0.448 -2.622 -3.210; C 0.819 -2.517 -1.733; H 0.039 2.937 -3.850; H -3.969 -0.673 1.963; H 1.810 -0.683 4.226; H -2.342 2.915 -3.900; H -3.006 1.377 -3.254; H -3.086 2.844 -2.267; H 3.240 1.863 -3.086; H 3.069 3.330 -2.112; H 2.392 3.286 -3.776; H -3.110 -3.306 -0.122; H -3.896 -2.123 -1.178; H -4.537 -2.395 0.476; H -3.662 1.079 3.507; H -2.747 2.454 2.806; H -1.936 1.348 3.925; H 0.930 -2.888 4.290; H 1.025 -3.719 2.702; H -0.529 -3.080 3.260; H 3.648 1.840 2.649; H 2.971 1.383 4.249; H 2.163 2.611 3.220; H 2.376 -3.098 -0.344; H 2.958 -2.753 -1.998; H 2.094 -4.283 -1.654; H 0.346 -3.675 -3.519; H 1.225 -2.147 -3.830; H -0.507 -2.108 -3.396; H 0.014 -2.986 -1.130"}}}, "run_times": ["r²SCAN single point on a molecule, to choose its spin, in VASP (54 atoms): 78 s on 16 vCPUs (AMD EPYC).", "rev-vdW-DF2 relaxation of a crystal and its cell in VASP (216 atoms): 3,267 s on 32 vCPUs (AMD EPYC).", "single points on a crystal, up to r²SCAN+rVV10, in VASP (216 atoms): 775 s on 32 vCPUs (AMD EPYC).", "single points on a crystal, up to PBE0, in VASP (216 atoms): 4,074 s on 32 vCPUs (AMD EPYC).", "rev-vdW-DF2 single point on a molecule in its crystal's shape, in VASP (54 atoms): 216 s on 16 vCPUs (AMD EPYC).", "a search of a molecule's shapes, with the learned potential OrbMol-v2 (54 atoms): 132 s on 8 vCPUs (Intel Xeon).", "rev-vdW-DF2 relaxation of a molecule in VASP, 2 runs (54 atoms): 2,396 to 5,555 s each on 16 vCPUs (AMD EPYC, Intel Xeon).", "single points on a molecule, up to r²SCAN+rVV10, in VASP (54 atoms): 724 s on 16 vCPUs (AMD EPYC).", "single points on a molecule, up to PBE0, in VASP (54 atoms): 988 s on 16 vCPUs (AMD EPYC)."]}